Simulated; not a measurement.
{"material": "amorphous SiO₂/largely crystalline HfO₂ with an oxide layer of Tl", "family": "dipole layers between amorphous silica and largely crystalline hafnia", "design": {"dopant": "Tl", "codopant": null, "share": 50}, "added_cations_1e14_per_cm2": {"Tl": 7.26}, "method": "Learned potentials made this structure. NEP89 quenched the two films, and PET-MAD relaxed them, and then, with every mass set to 25 u, melted the middle of the stack at 5000 K, held it at 3200 K for 4.5 ps, cooled it to 1400 K in 9 ps and then to 100 K, and relaxed it. r²SCAN at 500 eV (PAW, Γ point, dipole correction) then relaxed it for up to 12 steps, towards 0.12 eV/Å. Atoms tagged 0 stayed where the potentials put them, and those tagged 2 moved as one body. The undoped stacks' and crystalline oxides' values were calculated beforehand in the DFT code, with the same PAW files. A threshold shift is the vacuum step of a blank, which is the same stack with a layer of HfO₂, less this stack's.", "check_against_measurements": "This method missed its check: for six elements, differences between mean shifts were 0.32 V off, where 0.25 was allowed and predicting no change gives 0.44. That supports a large change's direction, and not its size. The other quantities are unchecked. No measured shift was compared for Tl.", "limits": "There is no silicon channel, gate metal or fixed charge, and the layer was put at the interface by hand. The potentials have no explicit long-range electrostatics. PET-MAD's energies favour large dipoles more than r²SCAN's do, so it probably exaggerates differences between layers. The slab's free faces can set its gap. The melt's height is fixed by an assumed volume for each oxide, which the added thickness mostly repeats.", "note": "This is one small glass. Its step scatters from glass to glass by 0.6 to 1.2 V, depending on the layer, so only the mean of many is a prediction. A state's shares are as the DFT code divides it among the atoms, and another division would give other shares.", "zero_of_the_shifts": "The blank only adds HfO₂ to HfO₂, which should shift nothing, yet its vacuum step lies 0.26 ± 0.05 V from that of the stack with no layer, for an unknown cause. So the zero of these shifts is unsure by about that much, and those from the blank were mostly more negative than the measured ones.", "threshold_shift_of_all_cells_V": {"mean": -1.111, "standard_error": 0.082, "cells": 122, "mean_from_the_stack_with_no_layer": -0.859}, "r2SCAN": {"vacuum_step_hafnia_less_silica_eV": 2.466, "slab_gap_eV": 1.584, "highest_filled_state_shares": {"O": 0.95, "Si": 0.0, "Hf": 0.05, "Tl": 0.0}, "lowest_empty_state_shares": {"O": 0.48, "Si": 0.1, "Hf": 0.0, "Tl": 0.42}, "threshold_shift_V": -3.805, "largest_force_left_eV_per_angstrom": 0.43, "dopants": {"Tl": {"effective_coordination_number": 3.5, "oxygen_bond_angstrom": 2.607, "share_of_its_oxygens_on_Si": 0.61, "share_of_its_oxygens_on_Hf": 0.46}}, "Si_O_Si_bridges": 45, "oxygens_on_one_Si": 6, "O_O_bonds": 0}, "structure_from_the_learned_potentials": {"cell_angstrom": [10.5, 10.5, 30.0], "elements": "O Si O O O O Si O O O Si O O O Si O O Si O Si O Si O O O Si O Si Si O Si Si O O O O Si O O O O O Si O O O O O Si Si Si Si O O O O O O O O Si O O Si Si Si O O Si O Si O Hf O O O Hf Hf Hf O O O Hf Hf O O O Hf Hf O O Hf O O O O Hf O O Hf Hf Hf O O O O O O Hf O Hf O O O O O Hf O Hf Hf O Hf O Hf O O O O O O Hf O Hf O O O O O Hf Hf O O O O Tl Tl O O Tl Tl O Tl Tl Tl Tl O", "tags": "101011110110010110111010100010111101110000100001001010100100000101101100222222211122122112121111122112221122211121212121212121212211221212111211111111111111", "positions_angstrom": [[5.816, 3.691, 12.619], [9.276, 6.598, 9.198], [2.769, 0.018, 11.618], [2.996, 5.014, 5.481], [7.383, 1.988, 11.636], [8.749, 8.136, 12.384], [9.645, 4.316, 13.788], [8.274, 10.222, 11.0], [1.563, 6.036, 7.212], [8.844, 6.181, 10.67], [1.333, 0.609, 12.059], [9.256, 2.443, 7.765], [2.486, 1.594, 9.205], [8.952, 1.333, 15.829], [8.118, 1.306, 7.654], [4.382, 8.485, 11.603], [4.428, 5.758, 12.983], [5.619, 5.34, 8.752], [5.534, 0.265, 10.838], [4.136, 9.868, 10.875], [10.277, 4.237, 15.219], [3.418, 9.474, 7.735], [3.653, 5.022, 15.682], [8.483, 7.932, 8.68], [7.032, 10.002, 15.995], [4.455, 5.193, 6.184], [5.246, 6.572, 5.821], [1.819, 4.564, 6.548], [7.792, 0.548, 15.031], [4.248, 5.209, 7.842], [1.612, 3.288, 12.71], [1.496, 2.604, 10.021], [2.471, 4.205, 13.646], [0.088, 3.756, 12.572], [0.328, 7.123, 9.144], [6.876, 6.189, 12.366], [9.029, 9.71, 12.37], [2.257, 3.411, 11.187], [0.644, 3.569, 9.052], [4.739, 2.2, 7.898], [10.146, 8.079, 6.77], [4.772, 8.794, 7.159], [8.44, 6.574, 12.197], [6.522, 4.073, 8.233], [7.016, 1.912, 6.62], [3.622, 9.763, 9.338], [6.17, 6.789, 8.28], [1.618, 1.713, 13.199], [5.922, 2.996, 7.142], [5.887, 7.631, 6.906], [7.067, 0.793, 10.616], [8.675, 8.676, 7.254], [0.179, 9.965, 12.289], [8.685, 10.321, 7.303], [0.603, 1.483, 10.83], [0.257, 4.085, 6.445], [2.465, 3.141, 7.07], [9.336, 5.87, 13.315], [2.119, 8.528, 7.588], [7.323, 1.287, 9.069], [10.026, 3.853, 7.899], [3.101, 0.407, 7.002], [5.366, 3.873, 5.882], [5.622, 5.194, 12.031], [0.922, 7.451, 7.651], [7.019, 2.679, 13.056], [8.216, 3.573, 13.598], [9.201, 5.213, 8.299], [3.27, 5.506, 14.188], [5.398, 5.247, 10.383], [3.167, 1.871, 7.75], [7.318, 8.254, 6.416], [9.688, 2.515, 22.99], [8.334, 9.518, 24.45], [3.083, 6.014, 24.46], [8.333, 6.014, 24.451], [9.701, 6.013, 22.983], [7.032, 4.262, 24.089], [9.701, 9.516, 22.981], [9.361, 6.043, 20.837], [6.72, 1.581, 14.232], [4.971, 8.518, 18.184], [1.786, 7.764, 24.09], [7.038, 7.765, 24.081], [0.763, 10.119, 17.349], [8.275, 0.778, 22.5], [5.884, 2.516, 24.518], [2.166, 2.202, 19.448], [8.332, 3.987, 20.148], [3.025, 4.257, 22.509], [6.884, 1.973, 20.492], [1.779, 0.766, 24.097], [9.577, 4.774, 18.756], [1.955, 4.422, 19.656], [7.436, 7.641, 18.704], [6.463, 4.471, 19.496], [2.607, 4.535, 17.376], [0.631, 2.515, 24.519], [5.554, 4.262, 22.705], [8.572, 0.882, 20.23], [10.08, 1.403, 17.51], [4.449, 6.015, 22.987], [0.305, 4.262, 22.707], [5.893, 6.02, 24.51], [4.52, 9.459, 20.867], [10.126, 7.797, 19.021], [3.038, 7.767, 22.505], [5.553, 0.769, 22.705], [4.437, 2.516, 22.996], [8.801, 10.369, 18.341], [6.886, 9.501, 18.042], [4.515, 6.166, 20.858], [5.894, 9.513, 24.511], [8.654, 2.393, 18.622], [5.564, 7.766, 22.693], [7.092, 9.808, 20.171], [7.032, 0.767, 24.088], [3.002, 0.437, 19.216], [4.448, 9.516, 22.989], [0.781, 9.507, 19.211], [3.075, 2.518, 24.478], [4.025, 7.832, 19.815], [8.276, 4.256, 22.501], [4.534, 4.406, 19.889], [0.642, 6.018, 24.514], [1.172, 5.933, 17.457], [3.082, 9.518, 24.461], [4.15, 2.494, 20.751], [0.305, 0.769, 22.706], [3.024, 0.778, 22.51], [8.522, 7.925, 20.301], [9.71, 9.559, 20.811], [1.78, 4.262, 24.096], [8.325, 2.516, 24.469], [0.419, 1.051, 19.537], [0.316, 7.765, 22.696], [9.514, 2.599, 20.967], [8.288, 7.767, 22.496], [5.258, 0.767, 20.227], [0.555, 5.924, 19.363], [5.718, 0.675, 18.296], [0.641, 9.512, 24.512], [1.32, 2.655, 17.609], [3.792, 3.136, 18.317], [9.003, 5.702, 16.606], [5.029, 8.376, 13.932], [3.936, 5.74, 18.39], [8.491, 10.32, 13.728], [3.588, 0.089, 16.86], [6.487, 2.808, 17.238], [2.543, 6.932, 14.164], [2.164, 7.252, 11.73], [0.24, 10.081, 9.275], [0.705, 7.934, 15.704], [5.748, 6.413, 16.89], [2.09, 7.954, 19.542]]}, "structure_after_r2SCAN": {"cell_angstrom": [10.5, 10.5, 30.0], "elements": "O Si O O O O Si O O O Si O O O Si O O Si O Si O Si O O O Si O Si Si O Si Si O O O O Si O O O O O Si O O O O O Si Si Si Si O O O O O O O O Si O O Si Si Si O O Si O Si O Hf O O O Hf Hf Hf O O O Hf Hf O O O Hf Hf O O Hf O O O O Hf O O Hf Hf Hf O O O O O O Hf O Hf O O O O O Hf O Hf Hf O Hf O Hf O O O O O O Hf O Hf O O O O O Hf Hf O O O O Tl Tl O O Tl Tl O Tl Tl Tl Tl O", "tags": "101011110110010110111010100010111101110000100001001010100100000101101100222222211122122112121111122112221122211121212121212121212211221212111211111111111111", "positions_angstrom": [[5.698, 4.002, 12.638], [9.276, 6.598, 9.198], [2.685, 0.142, 11.562], [2.996, 5.014, 5.481], [7.209, 2.4, 11.371], [8.749, 8.299, 12.259], [9.558, 4.52, 13.858], [8.151, 10.501, 11.172], [1.563, 6.036, 7.212], [8.86, 6.223, 10.678], [1.289, 0.743, 12.109], [9.256, 2.443, 7.765], [2.486, 1.594, 9.205], [8.906, 2.013, 15.384], [8.118, 1.306, 7.654], [4.466, 8.762, 11.748], [4.272, 6.107, 12.691], [5.619, 5.34, 8.752], [5.429, 0.525, 10.782], [4.114, 10.025, 10.89], [9.88, 4.484, 15.408], [3.418, 9.474, 7.735], [3.711, 5.91, 15.408], [8.483, 7.932, 8.68], [6.919, 10.726, 15.96], [4.455, 5.193, 6.184], [5.246, 6.572, 5.821], [1.819, 4.564, 6.548], [7.774, 1.035, 14.879], [4.248, 5.209, 7.842], [1.712, 3.419, 12.806], [1.509, 2.634, 10.045], [2.706, 4.273, 13.681], [0.22, 3.979, 12.834], [0.328, 7.123, 9.144], [6.848, 6.411, 12.288], [8.952, 9.874, 12.456], [2.235, 3.469, 11.211], [0.644, 3.569, 9.052], [4.739, 2.2, 7.898], [10.146, 8.079, 6.77], [4.772, 8.794, 7.159], [8.427, 6.728, 12.179], [6.522, 4.073, 8.233], [7.016, 1.912, 6.62], [3.622, 9.763, 9.338], [6.17, 6.789, 8.28], [1.638, 1.827, 13.243], [5.922, 2.996, 7.142], [5.887, 7.631, 6.906], [6.972, 1.009, 10.63], [8.675, 8.676, 7.254], [0.102, 10.141, 12.345], [8.685, 10.321, 7.303], [0.563, 1.58, 10.856], [0.257, 4.085, 6.445], [2.465, 3.141, 7.07], [9.317, 6.056, 13.311], [2.119, 8.528, 7.588], [7.323, 1.287, 9.069], [10.026, 3.853, 7.899], [3.101, 0.407, 7.002], [5.366, 3.873, 5.882], [5.557, 5.472, 11.982], [0.922, 7.451, 7.651], [6.935, 2.991, 12.858], [8.2, 3.819, 13.318], [9.201, 5.213, 8.299], [3.159, 5.845, 13.914], [5.382, 5.343, 10.337], [3.167, 1.871, 7.75], [7.318, 8.254, 6.416], [9.822, 4.25, 22.691], [8.467, 11.254, 24.152], [3.216, 7.75, 24.162], [8.466, 7.75, 24.153], [9.834, 7.749, 22.684], [7.165, 5.998, 23.79], [9.834, 11.251, 22.683], [9.564, 7.76, 20.558], [6.65, 1.798, 13.896], [4.901, 10.035, 18.092], [1.92, 9.5, 23.791], [7.171, 9.501, 23.783], [0.726, 11.65, 16.966], [8.408, 2.514, 22.201], [6.017, 4.252, 24.219], [2.03, 3.763, 19.128], [8.338, 5.596, 19.831], [3.158, 5.992, 22.21], [7.137, 3.776, 20.168], [1.912, 2.502, 23.798], [9.495, 6.509, 18.44], [1.886, 5.983, 19.349], [7.334, 9.17, 18.738], [6.414, 6.093, 19.153], [2.613, 5.967, 17.133], [0.764, 4.25, 24.221], [5.687, 5.998, 22.406], [8.77, 2.546, 19.878], [9.979, 2.96, 16.974], [4.582, 7.75, 22.689], [0.438, 5.998, 22.408], [6.026, 7.755, 24.211], [4.587, 11.262, 20.6], [10.129, 9.445, 18.616], [3.171, 9.502, 22.207], [5.686, 2.504, 22.407], [4.57, 4.252, 22.698], [8.674, 11.98, 18.022], [6.796, 10.997, 18.01], [4.557, 7.834, 20.548], [6.028, 11.249, 24.213], [8.702, 4.031, 18.143], [5.697, 9.502, 22.395], [7.204, 11.551, 20.048], [7.165, 2.503, 23.79], [2.663, 1.87, 18.95], [4.582, 11.252, 22.691], [0.824, 11.156, 18.881], [3.208, 4.253, 24.179], [3.942, 9.578, 19.775], [8.409, 5.991, 22.202], [4.483, 6.026, 19.649], [0.775, 7.754, 24.215], [1.184, 7.421, 17.082], [3.216, 11.253, 24.163], [4.356, 4.13, 20.523], [0.438, 2.505, 22.408], [3.157, 2.514, 22.212], [8.684, 9.574, 20.08], [9.87, 11.242, 20.503], [1.913, 5.997, 23.798], [8.458, 4.252, 24.17], [0.252, 2.669, 19.051], [0.449, 9.501, 22.398], [9.672, 4.328, 20.603], [8.422, 9.502, 22.197], [5.563, 2.516, 20.121], [0.586, 7.594, 19.028], [5.699, 2.244, 18.132], [0.774, 11.248, 24.214], [1.344, 4.175, 17.278], [3.729, 4.582, 18.155], [9.276, 7.016, 16.167], [4.779, 9.118, 14.28], [3.928, 7.17, 18.038], [8.435, 10.39, 13.852], [3.615, 1.614, 16.733], [6.47, 4.268, 16.892], [2.03, 6.949, 13.659], [2.2, 7.557, 11.509], [0.245, 9.985, 9.487], [0.929, 9.64, 15.645], [6.063, 7.774, 17.111], [2.031, 9.464, 19.273]]}, "run_times": ["melt and quench of 2 cells with the learned potential PET-MAD, 64 runs (156 atoms): 1,839 to 5,260 s each on 4 vCPUs (AMD EPYC, Intel Xeon).", "r²SCAN relaxation, 122 runs (156 atoms): 89 to 1,435 s each on 16 vCPUs (AMD EPYC, Intel Xeon).", "HSE06 single point, 4 runs (156 atoms): 441 to 870 s each on 16 vCPUs (AMD EPYC, Intel Xeon)."]}